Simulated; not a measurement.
{"formula": "Ba3Pt2ZrO9", "space_group": "P6_3/mmc", "property": "lattice thermal conductivity", "of": {"temperature_K": 600}, "method": {"name": "the phonons' Boltzmann equation with three-phonon, four-phonon and isotope scattering, and wave-like tunnelling between branches, on forces from r²SCAN", "program": "The DFT code, phono3py 4.13 and FourPhonon 1.3, with our own scripts for the force constants", "known_error": "In our test of r²SCAN near 300 K on 7 crystals with such strongly damped phonons, it was typically a factor of 1.4 from the measured value, and mostly too low."}, "notes": ["The crystal is taken as perfectly ordered, and any mixing of its elements on one kind of site, as in a solid solution, would usually lower the conductivity, and greatly if their masses differ widely.", "The conductivity is a mean over directions, for the perfect lattice as it is at 0 K, whether or not that survives to this temperature.", "The force constants were fitted to the forces in 44 randomly displaced supercells, with Born charges found by perturbation theory with r²SCAN.", "The strongest bonds set the cubic forces' share, which says little of a loosely held atom.", "The carriers' medians are weighted by the heat that each mode carries, and that of the free path needn't be the product of the other two. These medians follow whichever modes still carry the heat, so more scattering can raise them.", "Branches are counted from the lowest at each wavevector.", "The phonons' mesh has 147 wavevectors, and a listed mode's share of the heat is that of all its equivalent wavevectors together. The modes nearest Γ also stand for the longer waves that the mesh misses, so their shares, and those of the lowest frequencies, depend on the mesh. The four-phonon rates are sampled at random, so the lifetime and share of a mode that is scattered mostly that way can be far off.", "Tunnelling between branches is in the conductivity, and is left out of the shares of the heat and of the medians.", "An element's sites are numbered in the order in which the structure lists them.", "Wavevectors q are in the reciprocal axes of the conventional cell.", "The values leave out spin–orbit coupling.", "The remaining notes are on the crystal's structure and ground state.", "In our tests on compounds of Rh, Ir, Pd, Pt or Au with oxygen or a halogen, the gap in r²SCAN was typically 30 to 50% narrower than HSE06's, which may itself be too wide.", "With spin–orbit coupling a gap in r²SCAN is usually too narrow, so it needn't be nearer the real one than the gap without."], "caution": "Some of these results are doubtful; see the notes after them.", "values": {"conductivity_W_per_m_K": 1.9, "conductivity_by_axis_W_per_m_K": {"a": 1.8, "b": 1.8, "c": 2.0}, "isotopically_pure_conductivity_W_per_m_K": 1.9, "conductivity_in_100_nm_grains_W_per_m_K": 1.7, "conductivity_by_axis_within_one_100_nm_grain_W_per_m_K": {"a": 1.6, "b": 1.6, "c": 1.9}, "frequency_below_which_heat_is_carried_in_100_nm_grains_cm-1": {"50%": 69, "90%": 311}, "percent_of_heat_by_the_lowest_three_branches_in_100_nm_grains": 35, "lattice_thermal_diffusivity_mm2_per_s": 0.69, "isochoric_heat_capacity_MJ_per_m3_K": 2.72, "heat_carriers": {"median_free_path_nm": 6.9, "median_speed_km_per_s": 2.6, "median_lifetime_ps": 2.8, "percent_of_heat_capacity_that_carries_half_the_heat": 1.2}, "frequency_below_which_heat_is_carried_cm-1": {"50%": 57, "90%": 296}, "percent_of_heat_by_frequency_cm-1": {"0 to 50": 42, "50 to 100": 23, "100 to 150": 9, "150 to 200": 8, "200 to 250": 4, "250 to 300": 3, "300 to 350": 3, "350 to 400": 3, "over 400": 4}, "percent_of_heat_by_branch": {"1": 11, "2": 14, "3": 14, "4": 4, "5": 13, "6": 1, "7 to 90": 43}, "modes_that_carry_the_most_heat": [{"branch": 3, "at": "q = (1/7, 0, 0)", "equivalent_wavevectors": 6, "frequency_cm-1": 49, "speed_km_per_s": 5.0, "lifetime_ps": 8.6, "percent_of_heat": 12.0}, {"branch": 5, "at": "q = (1/7, 0, 1/3)", "equivalent_wavevectors": 12, "frequency_cm-1": 57, "speed_km_per_s": 4.6, "lifetime_ps": 2.8, "percent_of_heat": 5.6}, {"branch": 5, "at": "q = (0, 0, 1/3)", "equivalent_wavevectors": 2, "frequency_cm-1": 41, "speed_km_per_s": 5.0, "lifetime_ps": 12, "percent_of_heat": 4.9}, {"branch": 2, "at": "q = (1/7, 0, 0)", "equivalent_wavevectors": 6, "frequency_cm-1": 27, "speed_km_per_s": 2.8, "lifetime_ps": 11, "percent_of_heat": 4.8}, {"branch": 2, "at": "q = (1/7, 0, 1/3)", "equivalent_wavevectors": 12, "frequency_cm-1": 34, "speed_km_per_s": 2.8, "lifetime_ps": 6.2, "percent_of_heat": 4.5}, {"branch": 1, "at": "q = (1/7, 0, 1/3)", "equivalent_wavevectors": 12, "frequency_cm-1": 31, "speed_km_per_s": 2.8, "lifetime_ps": 3.7, "percent_of_heat": 2.9}, {"branch": 1, "at": "q = (1/7, 0, 0)", "equivalent_wavevectors": 6, "frequency_cm-1": 18, "speed_km_per_s": 3.0, "lifetime_ps": 4.0, "percent_of_heat": 2.1}, {"branch": 9, "at": "q = (1/7, 1/7, 0)", "equivalent_wavevectors": 6, "frequency_cm-1": 80, "speed_km_per_s": 3.8, "lifetime_ps": 2.8, "percent_of_heat": 1.7}], "heat_capacity_weighted_anharmonic_linewidth_percent_of_frequency": 4.4, "cubic_forces_at_classical_thermal_displacements_percent_of_harmonic": 20, "four_phonon_percent_of_heat_carrying_phonons_scattering": 21, "tunnelling_percent_of_conductivity": 29}, "structure": {"cell": {"a": 5.809, "c": 14.701}, "sites": [["Ba", "2b", 0, 0, 0.25], ["Ba", "4f", "1/3", "2/3", 0.0907], ["Pt", "4f", "1/3", "2/3", 0.6575], ["Zr", "2a", 0, 0, 0], ["O", "6h", 0.516, 0.032, 0.25], ["O", "12k", 0.1686, 0.3372, 0.5805]], "relaxed_in": "r²SCAN", "starting_structure": "a guess, made by putting other elements into another crystal's structure, and relaxing or resizing it with learned potentials"}, "ground_state": {"method": "r²SCAN", "program": "dft", "energy_above_hull_meV_per_atom": 0, "magnetic_order": "none"}, "notes_on_the_results": {"notes": ["The conductivity would be 22% higher without four-phonon scattering, and 1% lower in the relaxation-time approximation.", "Our own correction for the longest sound waves, which phono3py's mesh samples poorly, gives 11% of the conductivity.", "The grains' walls are taken to scatter every phonon. The conductivity in grains includes 0.54 W/(m K) of tunnelling, which was calculated again with the walls' scattering added to the modes' widths. The values by axis within one grain include tunnelling.", "Tunnelling isn't calculated again for the mean values without four-phonon scattering and with one isotope of each element, but is held at 0.54 W/(m K).", "By the fitted force constants, the lowest optical mode at Γ is 47 cm⁻¹, moving the atoms mostly perpendicular to c, with 39% of its kinetic energy on Ba (39% on Ba2), 27% on Pt, 20% on O (18% on O2) and 14% on Zr; and the lowest mode of the waves that double the cell, at A, is 24 cm⁻¹, moving the atoms mostly perpendicular to c, with 36% of its kinetic energy on Ba (27% on Ba2), 34% on Pt, 19% on O (15% on O2) and 10% on Zr. Under 40 cm⁻¹ the fit can be off by tens of cm⁻¹, and can hide a weak instability. A mode can be low because its atoms are heavy, so these shares needn't show which atom is held most loosely.", "At 600 K its phonons are strongly damped. Heat then also shifts their frequencies, which is left out, and can change the value by a third or more.", "A separate calculation of its harmonic spectrum, by frozen waves, found no imaginary mode at its own wavevectors.", "The remaining notes are on the crystal's structure and ground state.", "The ground state's band edges weren't searched for again with spin–orbit coupling, so its gap with that may be too wide."]}, "run_times": {"this_property": ["Drawing of randomly displaced supercells: 2 s on 4 vCPUs (AMD EPYC).", "r²SCAN single point, 48 runs: from 12 s (90 atoms, 4 k-points) to 50 s (150 atoms, 6 k-points) on 16 vCPUs (AMD EPYC), summing to 18 min.", "r²SCAN DFPT permittivity and Born charges with their ground state (30 atoms, 50 k-points, further k-points of its own for the field's response): 25 s on 16 vCPUs (AMD EPYC).", "phono3py and FourPhonon, phonon Boltzmann transport with three-phonon scattering and randomly sampled four-phonon processes, after a fit of force constants to given forces (30 atoms, 147 three-phonon q-points): 5.6 min on 16 vCPUs (AMD EPYC).", "Together these used 6.4 vCPU-hours."]}}